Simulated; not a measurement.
{"formula": "C8H16N2O2S2", "space_group": "P2_1/c", "property": "band gap", "method": {"name": "HSE06, without phonons or spin–orbit coupling, but for the values that name the coupling", "program": "dft", "known_error": ""}, "notes": ["Coordinates of k are in the reciprocal axes of the conventional cell."], "values": {"band_gap_eV": 2.94, "gap_type": "direct", "valence_top_at": "zone-boundary point k = (0.5, 0, 0)", "conduction_bottom_at": "zone-boundary point k = (0.5, 0, 0)", "least_direct_gap_eV": 2.94, "band_gap_with_spin_orbit_eV": 2.94}, "structure": {"cell": {"a": 6.563, "b": 4.668, "c": 19.555, "beta": 108.77}, "sites": [["C", "4e", 0.0916, 0.0921, 0.4961], ["C", "4e", 0.2584, 0.2529, 0.9063], ["C", "4e", 0.2564, 0.1261, 0.3339], ["C", "4e", 0.4065, 0.2158, 0.8024], ["H", "4e", 0.0154, 0.0194, 0.6072], ["H", "4e", 0.01, 0.3162, 0.2622], ["H", "4e", 0.2156, 0.0244, 0.9015], ["H", "4e", 0.3041, 0.5994, 0.8422], ["H", "4e", 0.3737, -0.0138, 0.7999], ["H", "4e", 0.4183, 0.2705, 0.9466], ["H", "4e", 0.3823, 0.2095, 0.2476], ["H", "4e", 0.426, 0.751, 0.665], ["O", "4e", 0.0399, 0.1251, 0.2851], ["N", "4e", 0.1047, 0.0902, 0.4303], ["S", "4e", 0.2551, 0.2233, 0.0652]], "relaxed_in": "r²SCAN+rVV10", "starting_structure": "a measured one from the Crystallography Open Database"}, "ground_state": {"method": "r²SCAN+rVV10", "program": "dft", "energy_above_hull_meV_per_atom": 139, "band_gap_eV": 2.08, "magnetic_order": "none"}, "notes_on_the_results": {"notes": ["Spin–orbit coupling doesn't change the gap in r²SCAN on this structure, and so is taken not to change HSE06's.", "The remaining notes are on the crystal's structure and ground state.", "Its volume ends 6% smaller than in the measured structure from which it began. The calculation leaves out thermal and zero-point expansion."]}, "run_times": {"this_property": ["HSE06 single point with band energies (60 atoms, 18 k-points, bands at 6 k-points): 42 s on 32 vCPUs (Intel Xeon).", "r²SCAN single point, 2 runs (60 atoms): 8 s (16 k-points) and 21 s (70 k-points) on 16 vCPUs (Intel Xeon).", "r²SCAN single point with band energies, 3 runs (60 atoms, 16 k-points): from 15 s (bands at 52 k-points) to 19 s (bands at 29 k-points) on 16 vCPUs (Intel Xeon), summing to 51 s.", "r²SCAN+SOC single point with band energies (60 atoms, 16 k-points, with a search for the band edges over many further k-points): 24 s on 16 vCPUs (Intel Xeon).", "Together these used 50 vCPU-minutes.", "Of these, the runs added for a study of the band edges with spin–orbit coupling (methods run: r²SCAN, r²SCAN+SOC) used 28 vCPU-minutes.", "A calculation may also rest on runs that weren't added for it."]}}